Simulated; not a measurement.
{"formula": "Ca3OTe2", "space_group": "C2/c", "property": "orbital make-up of the electronic states", "method": {"name": "r²SCAN+rVV10, with Löwdin's projections of the states", "program": "our DFT code", "known_error": "In our tests on 61 crystals, our DFT code and VASP agreed within 0.05 eV on a centre and 1 point on a share nine times in ten, but another choice of orbitals often changes a share by 10 to 60% of itself, and typically moves a centre by 0.1 eV, or by 0.3 for an early metal's d and 0.7 for a metal's p."}, "notes": ["Our DFT code projects the states on free atoms' orbitals, made orthogonal by Löwdin's method, and our own script averages over energy, so counts and shares are approximate.", "A shell's centre is the mean energy of the middle 80% of its filled states, over all its element's atoms, and its marks are the means around their 10% and 90% points. Its count includes its share of the bonds, so a formally empty shell has one too.", "What a shell has below the lowest energy that is counted, as in the 2s bands of N, O and F, is left out, so its count can be short.", "Energies are from the valence-band top, and states are counted down to −12 eV, or −17 for Te 5s. A shell may have gaps between its marks, so its centre is a mean and needn't be a level. Weight in a distant band can pull a mark far out, and the centre too.", "The shares of the highest filled and the lowest empty state are means over any states that are degenerate with them. Those within 0.3 eV can differ, since a flatter band nearby can outweigh that state.", "The rest of the states lies in shells that aren't named, such as most elements' outer s, or in no orbital, as between the atoms. Most metals' empty p shells aren't projected on, so their neighbours' counts and shares take in part of that weight.", "The empty d shell of Ca is projected on for the shares, and not for the counts.", "The d shell of Ca is wide enough to take in part of the neighbours' states, so its weight in the filled states can be too high.", "These states are calculated without spin–orbit coupling, which would split Te 5p.", "The remaining notes are on the crystal's structure and ground state.", "The gap in r²SCAN+rVV10 is typically 20 to 30% too narrow, by our tests.", "With spin–orbit coupling a gap in r²SCAN+rVV10 is usually too narrow, so it needn't be nearer the real one than the gap without."], "caution": "The crystal's structure or ground state is in some doubt; see the notes after the results.", "values": {"filled_shells": {"O 2p": {"electrons_per_atom": 5.4, "centre_eV": -2.43, "lower_mark_eV": -3.0, "upper_mark_eV": -1.5}, "Te 5s": {"electrons_per_atom": 1.8, "centre_eV": -9.87, "lower_mark_eV": -10.2, "upper_mark_eV": -9.6}, "Te 5p": {"electrons_per_atom": 5.4, "centre_eV": -1.41, "lower_mark_eV": -2.7, "upper_mark_eV": -0.5}}, "shares_within_0.3_eV_of_the_valence_band_top_percent": {"Te 5p": 85, "Ca 3d": 8, "O 2p": 4, "the rest": 2}, "shares_within_0.3_eV_of_the_conduction_band_bottom_percent": {"Ca 3d": 82, "Te 5p": 2, "O 2p": 2, "the rest": 14}, "shares_of_the_highest_filled_state_percent": {"Te 5p": 88, "O 2p": 6, "Ca 3d": 4, "the rest": 2}, "shares_of_the_lowest_empty_state_percent": {"Ca 3d": 83, "O 2p": 2, "Te 5p": 1, "the rest": 14}}, "structure": {"cell": {"a": 6.601, "b": 13.283, "c": 14.732, "beta": 93.38}, "sites": [["Ca", "4e", 0, 0.0005, 0.25], ["Ca", "4e", 0, 0.4124, 0.25], ["Ca", "8f", 0.2011, 0.3377, 0.8645], ["Ca", "8f", 0.2412, 0.0932, 0.5425], ["O", "8f", 0.229, 0.4998, 0.8338], ["Te", "8f", 0.2226, 0.2023, 0.3472], ["Te", "8f", 0.2419, 0.1057, 0.9262]], "relaxed_in": "r²SCAN+rVV10", "starting_structure": "a calculated one from the Alexandria database"}, "ground_state": {"method": "r²SCAN+rVV10", "program": "our DFT code", "energy_above_hull_meV_per_atom": 61, "magnetic_order": "none"}, "notes_on_the_results": {"notes": ["The remaining notes are on the crystal's structure and ground state.", "The ground state's band edges weren't searched for again with spin–orbit coupling, so its gap with that may be too wide."]}, "run_times": {"this_property": ["Our DFT code, r²SCAN+rVV10 single point with density of states, 2 runs (24 atoms, 75 k-points, 400-point k-mesh for the density of states): 1.9 to 2.1 min each on 16 vCPUs (AMD EPYC).", "Of these, the runs added for the analysis of the shells (methods run: r²SCAN+rVV10) used 34 vCPU-minutes.", "Of these, the runs added for the analysis of the band edges (methods run: r²SCAN+rVV10) used 30 vCPU-minutes.", "A calculation may also rest on runs that weren't added for it."]}}